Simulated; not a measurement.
{"formula": "CdGa4Sb4Se", "space_group": "R3m", "property": "surface energy and band edges", "of": {"face": "(0 0 0 1)", "terminations": ["Ga, with Sb at 0.87 Å, Ga at 3.52 Å, Sb at 4.40 Å and Cd at 7.17 Å beneath it as cut", "Sb, with Ga at 0.88 Å, Sb at 3.53 Å, Ga at 4.39 Å and Se at 6.83 Å beneath it as cut"]}, "method": {"name": "r²SCAN+rVV10 on a slab", "program": "dft"}, "notes": ["The cut breaks 6.2 Ga–Sb (2.65 Å) bonds per nm², for the two new faces together.", "The slab's two sides differ, so its energy and stress are their means, and any pair of numbers is in the order of the terminations.", "The slab is bare and stoichiometric. A learned potential (PET-OMat) chose its cut.", "The values leave out spin–orbit coupling.", "The remaining notes are on the crystal's structure and ground state.", "The ground state's two gaps alone don't show whether spin–orbit coupling has inverted the bands.", "With spin–orbit coupling a gap in r²SCAN+rVV10 is usually too narrow, unless the bands are inverted, so it needn't be nearer the real one than the gap without."], "caution": "Some of these results are doubtful; see the notes after them.", "structure": {"cell": {"a": 4.312, "c": 53.007}, "sites": [["Cd", "3a", 0, 0, 0], ["Ga", "3a", 0, 0, 0.1981], ["Ga", "3a", 0, 0, 0.3986], ["Ga", "3a", 0, 0, 0.5979], ["Ga", "3a", 0, 0, 0.7982], ["Sb", "3a", 0, 0, 0.1481], ["Sb", "3a", 0, 0, 0.5479], ["Sb", "3a", 0, 0, 0.7481], ["Sb", "3a", 0, 0, 0.9478], ["Se", "3a", 0, 0, 0.3526]], "relaxed_in": "r²SCAN+rVV10", "starting_structure": "a calculated one, made by putting other elements into a structure from the Materials Project or the Crystallography Open Database and relaxing it with the learned potential PET-OMat", "slab": {"atoms": 20, "thickness_A": 35.3, "surface_cell": {"a": 4.31, "b": 4.31, "gamma": 120.0}}}, "values": {"mean_surface_energy_J_per_m2": null, "ionisation_energy_eV": null, "electron_affinity_eV": null}, "ground_state": {"method": "r²SCAN+rVV10", "program": "dft", "energy_above_hull_meV_per_atom": 7, "magnetic_order": "none"}, "notes_on_the_results": {"notes": ["As cut, the slab seems to have an electric field inside, from a polar cut or from charge that passes between its sides, and it wasn't relaxed. Another termination of this face needn't have one. Such a field tilts a slab's levels, and makes its energy depend on its thickness. So its figures are unreliable, and none is given as a value.", "The remaining notes are on the crystal's structure and ground state.", "In r²SCAN+rVV10, a gap as narrow as this crystal's is often half the real one, or less."], "on_the_method": {"known_error": "None applies, since it gives no value."}}, "run_times": {"this_property": ["The learned potential PET-OMat, first guess at the structure, which DFT may not use (10 atoms): 9 s on 4 vCPUs (AMD EPYC).", "The learned potential PET-OMat, screening and relaxations of candidate slabs, 5 runs (at most 128 atoms): from 18 s (1 face) to 7.5 min (14 faces) on 16 vCPUs, summing to 12 min.", "r²SCAN+rVV10 relaxation in a fixed cell, 4 runs (6 k-points, cell with vacuum): from 47 s (50 atoms, 4 steps) to 2.5 min (80 atoms, 4 steps) on 16 vCPUs (AMD EPYC), summing to 6.5 min.", "r²SCAN+rVV10 single point, 9 runs: from 13 s (10 atoms, 98 k-points) to 3.0 min (10 atoms, 676 k-points) on 4 vCPUs, summing to 11 min.", "r²SCAN+rVV10 single point, 25 runs: from 19 s (20 atoms, 49 k-points, cell with vacuum) to 14 min (100 atoms, 28 k-points, cell with vacuum) on 16 vCPUs, summing to 1.7 h.", "r²SCAN+rVV10 single point (160 atoms, 14 k-points, cell with vacuum): 11 min on 32 vCPUs (AMD EPYC).", "r²SCAN+rVV10 single point with band energies, 2 runs (80 atoms, cell with vacuum): 4.6 min (7 k-points, bands at 15 k-points) and 6.6 min (8 k-points, bands at 17 k-points) on 16 vCPUs (AMD EPYC).", "r²SCAN+rVV10 single point with band energies, 2 runs (10 atoms, bands at 1 k-point): 10 s (64 k-points) and 17 s (100 k-points) on 4 vCPUs.", "HSE06 single point with band energies (10 atoms, 64 k-points, bands at 3 k-points): 59 s on 16 vCPUs (AMD EPYC).", "HSE06 single point (50 atoms, 3 k-points, cell with vacuum): 37 min on 16 vCPUs (AMD EPYC).", "HSE06 single point (50 atoms, 4 k-points, cell with vacuum): 50 min on 32 vCPUs (AMD EPYC).", "Together these used 79 vCPU-hours.", "These runs were for 10 cuts of its faces together."]}}